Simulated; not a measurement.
{"formula": "CuTeF6", "space_group": "P-1", "property": "magnetic ground state among collinear orders", "method": {"name": "r²SCAN", "program": "dft", "known_error": "On insulators without a U in our tests, it told rightly whether a magnet has a net moment or is an antiferromagnet in 124 of 135, missed measured ordered moments by 0.4 μB on average, and gave an order to 9 of 22 that really have none. Its competing phases and elements may have used one too. Put on one zero, their energies agreed within 0.13 meV per atom in nine of ten, but about one magnetic run in fifty ended in another state."}, "notes": ["The moments are spins alone, and a site's is that within a sphere whose radius is about 0.4 of its atom's shortest bond.", "A label such as F1 counts that element's sites, in the structure's order.", "The values with spin–orbit coupling rest on a further run, with no atom moved and the spins started along c. All the others leave it out."], "caution": "Some of these results are doubtful; see the notes after them.", "structure": {"cell": {"a": 5.202, "b": 5.234, "c": 5.588, "alpha": 62.85, "beta": 89.7, "gamma": 62.15}, "sites": [["Cu", "1a", 0, 0, 0], ["Te", "1f", 0.5, 0, 0.5], ["F", "2i", 0.1235, 0.1198, 0.2403], ["F", "2i", 0.2348, 0.1316, 0.7548], ["F", "2i", 0.3947, 0.4843, 0.2587]], "relaxed_in": "r²SCAN", "starting_structure": "a calculated one from the Alexandria database"}, "values": {"magnetic_order": "antiferromagnetic", "kind_of_order_is_decided_in_this_method": true, "net_moment_μB_per_formula_unit": 0.0, "site_moments_μB": {"Cu": [0.74, -0.74], "F1": [0.04, -0.04], "F2": [0.04, -0.04]}, "with_spin_orbit": {"sizes_of_spin_moments_μB": {"Cu": 0.74}}, "without_it_on_the_same_k_points": {"sizes_of_spin_moments_μB": {"Cu": 0.74}}, "list_of_orders_from_another_structure_or_filling": [{"order": "the ground state's order (spins opposed in 2/3 of the Cu–Cu pairs at 5.41 Å and 2/3 at 5.68 Å)", "energy_meV_per_magnetic_atom": -33}, {"order": "spins opposed in none of the Cu–Cu pairs at 5.41 Å and all at 5.68 Å", "energy_meV_per_magnetic_atom": -14.5}, {"order": "spins opposed in 2/3 of the Cu–Cu pairs at 5.41 Å and 1/3 at 5.68 Å", "energy_meV_per_magnetic_atom": -7.5}, {"order": "parallel spins", "energy_meV_per_magnetic_atom": 0}]}, "ground_state": {"method": "r²SCAN", "program": "dft", "energy_above_hull_meV_per_atom": 119}, "notes_on_the_results": {"notes": ["By their coarse meshes of k-points, the list's energies can be several meV off.", "The crystal's relaxation began in space group R-3 with 8 atoms in the primitive cell, and didn't keep that symmetry.", "Spins are opposed in all of the Cu–Cu pairs at 5.20 Å and in none at 5.23 Å. The spins form alternating (1 0 −1) layers, 3.8 Å apart.", "This is the lowest state found from seven collinear starts. The list's distances and energies, per Cu, are from rougher runs with fewer k-points, on the structure to which parallel spins first relaxed. With the two compared states relaxed and with the full k-points, this state lies 12.1 meV per Cu below parallel spins. The list leaves out the state without moments, which lies at +97.", "The starting structure's symmetry leaves electrons in a partly filled degenerate level, which this order's lower symmetry splits. Parallel spins weren't found with the same distortion, so the small difference between the two may hold more than a coupling of the spins.", "The list is from before parallel spins gained 102 meV per Cu, so its differences hold much of that gain, and aren't couplings of the spins.", "Without a U, the gap in r²SCAN of a compound with moments on an open d shell can be several times too narrow."]}}